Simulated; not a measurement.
{"film": "amorphous In–Ga–Zn oxide (In:Ga:Zn = 1:3:6)", "defect": "one added H", "method": "Plane-wave PAW DFT in VASP 6.6.1, with the potentials In_d, Ga_d_GW, Zn, O and H, at 450 eV, in a periodic amorphous cell of about 72 metal atoms, made self-consistent at the one k-point (¼, ¼, ¼). Each run begins with a rough one in PBEsol, which in a charged cell gives a BRMIX warning, as it starts from neutral atoms. Every run is a single point at a structure that r²SCAN relaxed in our DFT code, in a cell that a learned potential had quenched. A defect's structure is a minimum from a search about one site. It needn't be the lowest there, nor its charge the stable one. The cell has one defect for about 100 O, and a uniform background cancels any charge. Its O are matched to the perfect film's by the least movement, which also names any vacant site, and a distance from the defect is from the nearest of that site and its H. r²SCAN and LAK are meta-GGAs, and HSE06 is a screened hybrid. A quadrupole coupling, as NMR sees it, is C_Q = eQV_zz/h, where V_zz is the largest principal value in size of the electric field gradient at the nucleus, with the atoms at rest and no spin. η is that tensor's asymmetry, from 0 to 1, and near 1 the sign of C_Q means little. Q is 2.85783 for ²H, −25.58 for ¹⁷O, 772 for ¹¹⁵In, 107 for ⁷¹Ga and 122 for ⁶⁷Zn, in mb (Pyykkö, Mol. Phys. 116, 1328, 2018), the last good to 8%. The cores are frozen, so their polarisation is left out. The atoms described are any H, any hydroxyl's O, the nearest metal to any H on metal and, where electrons are trapped, the nearby metal or pair of metals whose spheres gain most s electrons in r²SCAN. Beside an H, those must also match the metals that hold the electrons in our DFT code. If that leaves no O or no metal, the most changed one is added, which is that within 4 Å whose 1s level the defect moves most, up or down. In, Ga and Zn count as bonded to O within 2.65, 2.35 and 2.5 Å, and to H within 2.45, 2.2 and 2.25, and H to O within 1.3.", "film's_making": "The film is modelled by 8 cubic, periodic and stoichiometric cells of 154 atoms, with no surface and no hydrogen of their own. A learned potential cooled each from a melt, at 10 K/ps from 1,900 to 700 K, at no pressure. r²SCAN relaxed the cells to zero pressure, though a cube keeps a shear stress of about 1 GPa, and aged them: it put a vacancy (neutral, and +2) or a proton at each O, or a hydride beside each metal atom, relaxed, undid that and relaxed again, and kept any form that was over 0.04 eV lower with no O–O or metal–metal bond. A wider search can still find lower ones. A sputtered or ALD film isn't made so, and its structure may differ.", "known_errors": "Against PySCF's r²SCAN with all electrons in 11 small molecules, the gradients at In, Ga and Zn were on average 10 to 12% too small with the usual potentials, and 2 to 4% with semicore ones, which free the next s and p shells. With either they were about 4% too small at O, and 3% too large at H. In four cells of amorphous InGaZnO₄, semicore potentials raised In's by 10%, Ga's by 9% and Zn's by 4%. No value here is corrected for that. In five defects' cells with the usual potentials, a cutoff of 600 eV or four k-points moved an element's in r²SCAN by under 1% on average. No larger cell was tried, and no second code has repeated a film.", "lab_check": "Against seven measured couplings of Zn, Ga and O in crystalline oxides and hydroxides, r²SCAN's median miss was 20%, which misses our bar of 15%, LAK's 20% and HSE06's 18%. r²SCAN's were 20 to 26% too small at three Ga, 43% at the one Zn, and up to 17% too large at three O. With semicore potentials, which we tried afterwards, its median miss was 18%. We found none at In or H, or in a film.", "series": "Quadrupole couplings: added H atoms in amorphous In–Ga–Zn oxide (In:Ga:Zn = 1:3:6)", "cell": {"name": "cell 1, site 138", "atoms_with_no_defect": "In7 Ga21 Zn42 O84", "side_Å": 12.53, "film's_density_g/cm³": 5.44}, "charge": "−1", "hydrogen_is": "H on metal", "atoms_within_4_Å_of_the_defect_or_described_below,_by_their_numbers_in_this_cell,_xyz_in_Å": "H 154: 0.00 0.00 0.00; Zn 53: 0.55 1.30 -0.67; Ga 15: 0.22 -2.37 -0.27; O 126: -0.57 -1.76 -1.85; O 108: 1.72 -1.94 0.63; Zn 69: -2.28 -1.39 -0.79; O 138: -1.32 -2.30 0.87; O 74: -0.27 -0.19 2.82; O 101: 2.58 1.22 -0.15; Zn 42: 1.31 -1.07 2.32; O 146: -2.89 0.34 -0.44; O 105: 0.75 2.80 0.76; Zn 29: 2.96 -0.63 0.07; O 95: -0.50 2.35 -1.97; Ga 25: -1.61 -1.35 2.51; Ga 13: 2.25 1.91 1.69; O 92: 1.33 0.59 -3.12; Zn 46: -0.19 -0.76 -3.49; Zn 66: -3.19 1.06 1.30; O 147: 2.89 0.14 2.23; Ga 27: -0.78 3.26 1.67", "about_this_form": ["This form came from a search for H on metal, which usually isn't the lowest at this charge: in r²SCAN a hydroxyl beside a metal–metal bond is often lower."], "nuclei": [{"nucleus": "²H of atom 154", "is": "an H on metal", "neighbours_(and_how_many_O_each_metal_has)": "Zn at 1.56 Å (3 O); nearest O at 2.62 and 2.67 Å", "C_Q_MHz": {"r²SCAN": 0.071, "LAK": 0.074, "HSE06": 0.072}, "η": {"r²SCAN": 0.02, "LAK": 0.02, "HSE06": 0.02}}, {"nucleus": "¹⁷O of atom 92", "is": "the most changed O within 4 Å", "neighbours_(and_how_many_O_each_metal_has)": "Ga at 1.87 Å (4 O), Ga at 1.88 Å (4 O), Zn at 2.07 Å (4 O)", "from_the_defect_Å": 3.44, "in_the_perfect_film": "Ga at 1.89 Å (4 O), Ga at 1.91 Å (4 O), Zn at 2.21 Å (5 O), Zn at 2.24 Å (4 O)", "moved_from_there_Å": 0.23, "in_the_perfect_film_in_r²SCAN": {"C_Q_MHz": -2.04, "η": 0.56}, "C_Q_MHz": {"r²SCAN": 3.67, "LAK": 3.43, "HSE06": 3.81}, "η": {"r²SCAN": 0.52, "LAK": 0.49, "HSE06": 0.57}}, {"nucleus": "⁶⁷Zn of atom 53", "is": "the nearest metal to an H on metal", "neighbours": "O at 1.97, 2.08 and 2.09 Å; H at 1.56 Å; nearest metal Ga at 2.97 Å", "from_the_defect_Å": 1.56, "in_the_perfect_film": "O at 2.00, 2.01, 2.02, 2.07 and 2.21 Å; nearest metal Ga at 2.83 Å", "moved_from_there_Å": 0.95, "in_the_perfect_film_in_r²SCAN": {"C_Q_MHz": -19.0, "η": 0.94}, "C_Q_MHz": {"r²SCAN": 27.9, "LAK": 28.4, "HSE06": 28.7}, "η": {"r²SCAN": 0.8, "LAK": 0.79, "HSE06": 0.83}}], "other_atoms_within_4_Å": {"columns": "the atom (and its neighbours), its distance from the defect in Å, C_Q in MHz in the perfect film in r²SCAN, the same here in r²SCAN, LAK and HSE06, and η here in r²SCAN", "rows": ["Ga 15 (4 O) 2.40 16.2 -17.8 -17.9 -18.7 0.91", "O 126 (GaZn3) 2.62 -3.15 -3.11 -2.93 -3.25 0.96", "O 108 (GaZn2) 2.67 4.76 4.40 4.21 4.49 0.59", "Zn 69 (4 O) 2.79 27.2 27.4 27.8 28.2 0.87", "O 138 (Ga2Zn2) 2.79 -2.59 -2.65 -2.51 -2.80 0.42", "O 74 (GaZn2) 2.84 4.50 4.71 4.38 4.90 0.43", "O 101 (GaZn3) 2.85 -1.69 2.16 2.10 2.17 0.59", "Zn 42 (4 O) 2.87 -17.0 -20.5 -20.6 -21.5 0.42", "O 146 (Zn3) 2.94 4.51 4.54 4.22 4.69 0.74", "O 105 (Ga3Zn, was Ga2Zn) 3.00 -4.09 -2.89 -2.77 -3.00 0.76", "Zn 29 (4 O) 3.03 44.3 45.6 46.4 46.0 0.24", "O 95 (Ga2Zn) 3.10 5.14 5.35 5.09 5.52 0.54", "Ga 25 (4 O) 3.27 16.3 15.1 15.1 15.8 0.77", "Ga 13 (5 O) 3.40 8.8 18.7 18.8 19.3 0.34", "Zn 46 (4 O) 3.58 36.3 32.5 33.0 32.8 0.15", "Zn 66 (4 O) 3.60 23.8 21.0 21.3 21.4 0.82", "O 147 (Ga2Zn2) 3.65 4.01 4.26 4.08 4.37 0.60", "Ga 27 (4 O) 3.74 -19.0 -20.7 -20.8 -21.6 0.78"]}, "run_times": ["r²SCAN ground state, with core levels and field gradients, in VASP, 2 runs (154 to 155 atoms): 414 to 618 s each on 16 vCPUs (Intel Xeon).", "LAK ground state, with core levels and field gradients, in VASP (155 atoms): 464 s on 16 vCPUs (AMD EPYC).", "HSE06 ground state, with core levels and field gradients, in VASP (155 atoms): 2,178 s on 16 vCPUs (AMD EPYC)."]}